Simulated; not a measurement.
{"formula": "Cu5V2O10", "space_group": "P2_1/c", "property": "altermagnetism and spin splitting", "method": {"name": "r²SCAN+U (U = 3 eV on Cu and 1 eV on V)", "program": "dft", "known_error": "Its classing of a given order agreed with a second analysis for all 137 antiferromagnets in our tests, so it is as sure as the calculated order and structure."}, "notes": ["These values belong to the calculated collinear order, which may well not be the real one, and another order would have others.", "In the calculated order, spins are parallel out to 2.88 Å, and opposed in all of the Cu1–Cu1 pairs at 2.90 Å and in none of the Cu2–Cu4 pairs at 2.91 Å. An element's sites are numbered as they come in the structure. The real crystal's pattern can be another.", "The remaining notes are on the crystal's structure and ground state.", "In our tests on ten oxides and oxychlorides of divalent Cu, the gap in r²SCAN with a U missed measured ones by 0.4 eV on average, and was from 1.0 too narrow to 0.4 too wide.", "r²SCAN+U can choose the wrong magnetic order, or give one to a crystal that really has none."], "values": {"is_altermagnet": false, "largest_spin_moment_within_a_sphere_μB": 0.7, "best_other_order_less_best_altermagnet_meV_per_magnetic_atom": -1.3}, "structure": {"cell": {"a": 8.383, "b": 6.127, "c": 16.156, "beta": 108.04}, "sites": [["Cu", "4e", 0.0367, 0.055, 0.0914], ["Cu", "4e", 0.0595, 0.5634, 0.1021], ["Cu", "4e", 0.1608, 0.1579, 0.7865], ["Cu", "4e", 0.2651, 0.2369, 0.982], ["Cu", "4e", 0.3693, 0.208, 0.6755], ["V", "4e", 0.2157, 0.6807, 0.8293], ["V", "4e", 0.4326, 0.6999, 0.6019], ["O", "4e", 0.0338, 0.2028, 0.9758], ["O", "4e", 0.0752, 0.6702, 0.7252], ["O", "4e", 0.1341, 0.2066, 0.6646], ["O", "4e", 0.1737, 0.0436, 0.3883], ["O", "4e", 0.1877, 0.5725, 0.3764], ["O", "4e", 0.2935, 0.5955, 0.1054], ["O", "4e", 0.3242, 0.0502, 0.0854], ["O", "4e", 0.4001, 0.1796, 0.8028], ["O", "4e", 0.4036, 0.6685, 0.817], ["O", "4e", 0.4904, 0.2476, 0.479]], "relaxed_in": "r²SCAN+U (U = 3 eV on Cu and 1 eV on V)", "starting_structure": "a measured one from the Crystallography Open Database"}, "ground_state": {"method": "r²SCAN+U", "program": "dft", "energy_above_hull_meV_per_atom": 9, "magnetic_order": "antiferromagnetic"}, "notes_on_the_results": {"notes": ["It isn't an altermagnet, since an inversion takes one spin's atoms to the other's, which makes the two spins' bands the same at every k-point. Of the orders that were searched, the best altermagnet lies 1.3 meV per Cu higher. That compares the best order of each sort on the structure and k-points of the search's rougher runs, and so leaves out what each gains by relaxing."]}}